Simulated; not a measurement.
{"formula": "Mn3CrO6", "space_group": "R-3", "property": "magnetic ground state among collinear orders", "method": {"name": "r²SCAN+U (U = 1.7 eV on Mn and 1 eV on Cr)", "program": "dft", "known_error": "On oxides and halides with a U in our tests, it told rightly whether a magnet has a net moment or is an antiferromagnet in 158 of 184, missed measured ordered moments by 0.3 μB on average, and gave an order to 10 of 11 that really have none. Its competing phases and elements may have used one too. Put on one zero, their energies agreed within 0.13 meV per atom in nine of ten, but about one magnetic run in fifty ended in another state."}, "notes": ["The moments are spins alone, and a site's is that within a sphere whose radius is about 0.4 of its atom's shortest bond.", "A label such as Cr1 counts that element's sites, in the structure's order.", "In our tests on oxides, the gap in r²SCAN with a U missed measured ones by 0.5 eV on average, and was about as often too wide as too narrow."], "caution": "Some of these results are doubtful; see the notes after them.", "structure": {"cell": {"a": 8.611, "c": 9.589}, "sites": [["Mn", "18f", 0.0376, 0.2796, 0.2011], ["Cr", "3a", 0, 0, 0], ["Cr", "3b", 0, 0, 0.5], ["O", "18f", 0.0028, 0.1983, 0.3929], ["O", "18f", 0.0035, 0.1804, 0.873]], "relaxed_in": "r²SCAN+U (U = 1.7 eV on Mn and 1 eV on Cr)", "starting_structure": "a calculated one from the Open Quantum Materials Database"}, "values": {"magnetic_order": "ferromagnetic", "kind_of_order_is_decided_in_this_method": true, "net_moment_μB_per_formula_unit": 15.0, "magnetisation_T": 1.7, "site_moments_μB": {"Mn": 3.44, "Cr1": 2.36, "Cr2": 2.43}, "list_of_orders": [{"order": "parallel spins", "energy_meV_per_magnetic_atom": 0}, {"order": "spins opposed in none of the Cr1–Mn pairs at 2.97 Å, all of the Cr2–Mn pairs at 3.04 Å, all at 3.65 Å and none of the Cr1–Mn pairs at 3.67 Å", "energy_meV_per_magnetic_atom": 14.3}, {"order": "spins opposed in all of the Cr1–Mn pairs at 2.97 Å, none of the Cr2–Mn pairs at 3.04 Å, none at 3.65 Å and all of the Cr1–Mn pairs at 3.67 Å", "energy_meV_per_magnetic_atom": 21}, {"order": "Cr opposed to Mn (spins opposed in all of the Cr1–Mn pairs at 2.97 Å, all of the Cr2–Mn pairs at 3.04 Å, all at 3.65 Å and all of the Cr1–Mn pairs at 3.67 Å)", "energy_meV_per_magnetic_atom": 34}]}, "ground_state": {"method": "r²SCAN+U", "program": "dft", "energy_above_hull_meV_per_atom": 67}, "notes_on_the_results": {"notes": ["By their coarse meshes of k-points, the list's energies can be several meV off.", "The crystal lies 67 meV per atom above another structure of this formula, one from our own calculations in space group Ia-3.", "The pairs that O bridges at over 140° are Cr–O–Mn at 3.67 Å (142°).", "This is the lowest state found from nine collinear starts. The list's distances and energies, per Mn or Cr atom, are from rougher runs with fewer k-points, on the structure relaxed from parallel spins. With the two compared states relaxed and with the full k-points, the best other state lies 12.9 meV per Mn or Cr atom higher. The list leaves out further states, from +27 up.", "The electrons with a U may settle in several states, and this is the lowest that a search found in this cell."]}}